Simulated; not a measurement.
{"material": "amorphous Er₀.₅Si₀.₅O₁.₂₇N₀.₃₂ on monolayer MoS₂", "family": "amorphous insulators on monolayer channels", "design": {"channel": "MoS2", "host": "Er", "guest": "Si", "share": 0.5, "nitrogen": 0.2}, "what": "one cell of amorphous Er₀.₅Si₀.₅O₁.₂₇N₀.₃₂", "formula": "Er21N13O54Si21", "method": "Quenched from the melt with the learned potential PET-MAD, which also gave the vibrations, and relaxed with its cell in r²SCAN (our DFT code). The gap with vibrations is from one snapshot, so its difference from the gap at rest is noisy. A gap is at Γ. It passes over one filled level for every 20 anions, and up to as many empty ones that are spread over fewer than ten atoms. The optical permittivity is from r²SCAN in VASP.", "check_against_measurements": {"summary": "This method failed its check, against 20 barriers for holes by photoemission on MoS₂ and WS₂ of one or more layers. A change of insulator was 1.31 eV off (root mean square), where 0.5 was allowed and predicting no change gives 1.28. The values were 1.0 eV off, and the worst, one each of TiO₂ and ZnO, 2.5 eV. Three changes of channel on silica were 0.95 eV off, against 0.57. Six conduction edges by internal photoemission were from 0.4 eV too low to 1.4 eV too high. These figures are from before hydrogen was tethered to the anions in the melt. The channel's gap, which the barrier for electrons subtracts, is unchecked, as are the density, the permittivity and the bonds.", "properties": {}}, "known_limit": "Where our DFT code holds a lanthanide's 4f shell in the core, it uses pslibrary's PAW files with an added f projector. That projector was set by agreement with VASP, so a repeat in VASP isn't wholly independent.", "caveats": ["The learned potential treated Er as Y. DFT has Er with its 4f shell in the core, so the edges leave out any 4f levels.", "By our own rule, a cell is partly crystallised if its cations' strongest Bragg peak is over half a perfect crystal's. Glassy ones have 0.15 to 0.4 of it, and some lie between.", "The hybrid's gaps of these glasses can miss those of real films by about 2 eV either way. Silica's is 9.9 eV against a measured 8.9 (Afanas'ev and Stesmans, 2000)."], "quench_ps": 13.8, "partly_crystallised": false, "density_g_cm3": 5.877, "optical_permittivity_zz": 3.364, "gap_ev": {"r2scan": 3.569, "hse06": 4.414, "dielectric_dependent_pbe0": 5.524, "dielectric_dependent_pbe0_with_vibrations": 5.376}, "cations": {"Er": {"anions_around": 6.429, "median_bond_angstrom": 2.318}, "Si": {"anions_around": 4.0, "median_bond_angstrom": 1.656}}, "largest_force_left_ev_angstrom": 0.051, "structure_from_learned_potential": {"lattice_angstrom": [[11.458, 0.0, 0.0], [0.0, 11.458, 0.0], [0.0, 0.0, 11.458]], "sites_fractional": [["O", 0.0548, 0.6676, 0.6933], ["O", 0.7107, 0.3828, 0.9761], ["O", 0.5912, 0.1031, 0.2601], ["O", 0.0054, 0.8418, 0.5402], ["N", 0.3293, 0.8396, 0.4234], ["O", 0.1871, 0.5536, 0.0563], ["Si", 0.5647, 0.9638, 0.2624], ["Si", 0.853, 0.9624, 0.8183], ["Si", 0.6307, 0.636, 0.6963], ["O", 0.3539, 0.9144, 0.8422], ["Er", 0.2692, 0.9684, 0.2839], ["O", 0.6834, 0.9054, 0.213], ["N", 0.2175, 0.8453, 0.6483], ["Si", 0.8873, 0.4255, 0.2309], ["Si", 0.2083, 0.1622, 0.795], ["O", 0.5821, 0.3066, 0.3347], ["Er", 0.6048, 0.782, 0.0679], ["Si", 0.4587, 0.6263, 0.8853], ["N", 0.371, 0.179, 0.2885], ["O", 0.455, 0.9293, 0.1831], ["Er", 0.6575, 0.2585, 0.1334], ["Er", 0.366, 0.5727, 0.1363], ["Er", 0.5451, 0.6993, 0.4407], ["O", 0.3555, 0.4133, 0.2251], ["N", 0.9633, 0.504, 0.8803], ["N", 0.1576, 0.0703, 0.4158], ["Er", 0.6166, 0.3903, 0.5157], ["O", 0.1485, 0.8105, 0.8829], ["O", 0.6005, 0.4739, 0.1515], ["N", 0.6352, 0.5391, 0.4018], ["Er", 0.1396, 0.5988, 0.8596], ["O", 0.427, 0.9722, 0.5935], ["O", 0.8011, 0.5395, 0.2344], ["O", 0.7533, 0.5812, 0.743], ["Si", 0.8194, 0.9175, 0.2654], ["O", 0.3413, 0.1735, 0.8421], ["Er", 0.0115, 0.7761, 0.3368], ["N", 0.1786, 0.2176, 0.6607], ["O", 0.1265, 0.2094, 0.9056], ["Er", 0.7634, 0.1849, 0.6747], ["N", 0.5525, 0.1699, 0.9705], ["O", 0.8941, 0.0146, 0.6888], ["O", 0.7594, 0.1195, 0.0538], ["Si", 0.6594, 0.5557, 0.2626], ["Er", 0.8563, 0.6608, 0.8974], ["Er", 0.4982, 0.2993, 0.8442], ["Er", 0.0056, 0.1678, 0.303], ["O", 0.2574, 0.2545, 0.0913], ["O", 0.5628, 0.6909, 0.8098], ["O", 0.4988, 0.1434, 0.4744], ["Si", 0.1069, 0.7508, 0.5926], ["N", 0.9512, 0.3748, 0.3531], ["Er", 0.1238, 0.4739, 0.3949], ["Si", 0.6316, 0.4951, 0.0082], ["O", 0.164, 0.0247, 0.7756], ["O", 0.9376, 0.9648, 0.9267], ["O", 0.8977, 0.8422, 0.1761], ["O", 0.5564, 0.9296, 0.4022], ["O", 0.8228, 0.8412, 0.3884], ["O", 0.9493, 0.1837, 0.5003], ["O", 0.591, 0.2708, 0.6878], ["O", 0.2141, 0.0352, 0.0501], ["Si", 0.06, 0.5794, 0.1155], ["Er", 0.913, 0.3268, 0.9706], ["O", 0.4269, 0.7414, 0.6073], ["O", 0.3752, 0.5998, 0.4332], ["O", 0.8695, 0.2839, 0.7934], ["O", 0.0073, 0.6861, 0.0356], ["O", 0.1801, 0.2997, 0.314], ["Si", 0.9242, 0.3268, 0.4929], ["O", 0.5913, 0.6817, 0.2322], ["Er", 0.409, 0.0294, 0.9753], ["Si", 0.5425, 0.0133, 0.5223], ["O", 0.8637, 0.046, 0.2911], ["O", 0.0569, 0.6073, 0.2555], ["Si", 0.1568, 0.167, 0.0406], ["O", 0.7374, 0.0511, 0.8361], ["O", 0.8308, 0.3124, 0.1698], ["O", 0.6649, 0.7323, 0.596], ["Si", 0.2929, 0.2901, 0.2246], ["Si", 0.2831, 0.7024, 0.3911], ["O", 0.6684, 0.0143, 0.5812], ["N", 0.0353, 0.4013, 0.5671], ["Er", 0.0647, 0.0462, 0.5861], ["N", 0.1562, 0.6713, 0.4722], ["Si", 0.5073, 0.1913, 0.3372], ["O", 0.037, 0.1811, 0.1099], ["O", 0.5979, 0.9475, 0.9798], ["O", 0.2049, 0.4544, 0.7355], ["O", 0.7, 0.6224, 0.0043], ["O", 0.444, 0.7035, 0.0065], ["Er", 0.2789, 0.2025, 0.4705], ["Er", 0.895, 0.4528, 0.7068], ["Si", 0.1619, 0.3646, 0.6354], ["Er", 0.0534, 0.8831, 0.0475], ["O", 0.8166, 0.8284, 0.7848], ["Er", 0.3447, 0.5653, 0.6252], ["O", 0.3374, 0.6207, 0.8145], ["Si", 0.6656, 0.073, 0.9614], ["O", 0.1191, 0.8805, 0.2288], ["O", 0.9832, 0.4564, 0.1234], ["O", 0.2627, 0.3951, 0.5305], ["Si", 0.2251, 0.8912, 0.7955], ["Er", 0.8036, 0.8629, 0.5831], ["O", 0.2803, 0.6889, 0.2514], ["N", 0.796, 0.3486, 0.5586], ["Si", 0.3487, 0.8518, 0.5703], ["N", 0.5018, 0.4903, 0.934], ["O", 0.5417, 0.5368, 0.6384]]}, "structure_after_r2scan": {"lattice_angstrom": [[11.319, -0.1, -0.051], [-0.1, 11.365, 0.222], [-0.051, 0.222, 11.313]], "sites_fractional": [["O", 0.0456, 0.6635, 0.6991], ["O", 0.7284, 0.381, 0.9832], ["O", 0.5878, 0.1053, 0.2596], ["O", 0.0025, 0.8438, 0.5414], ["N", 0.3167, 0.8554, 0.4299], ["O", 0.1877, 0.5721, 0.0577], ["Si", 0.5531, 0.966, 0.2619], ["Si", 0.8515, 0.9602, 0.8163], ["Si", 0.6375, 0.6311, 0.692], ["O", 0.3512, 0.9077, 0.8586], ["Er", 0.2526, 0.9734, 0.2805], ["O", 0.6692, 0.9026, 0.2148], ["N", 0.2194, 0.8346, 0.6587], ["Si", 0.8873, 0.424, 0.2334], ["Si", 0.2088, 0.1539, 0.795], ["O", 0.5965, 0.3054, 0.3397], ["Er", 0.6297, 0.775, 0.0618], ["Si", 0.4697, 0.6207, 0.8815], ["N", 0.3726, 0.1985, 0.2817], ["O", 0.4371, 0.9431, 0.1851], ["Er", 0.6632, 0.2554, 0.1313], ["Er", 0.3629, 0.6071, 0.1493], ["Er", 0.5474, 0.7, 0.4343], ["O", 0.3484, 0.4373, 0.219], ["N", 0.975, 0.4947, 0.8832], ["N", 0.1511, 0.0785, 0.4109], ["Er", 0.6196, 0.3869, 0.518], ["O", 0.1422, 0.8001, 0.8918], ["O", 0.6045, 0.4642, 0.1475], ["N", 0.6315, 0.54, 0.4021], ["Er", 0.1489, 0.5887, 0.8567], ["O", 0.4327, 0.9658, 0.6068], ["O", 0.7988, 0.5361, 0.2343], ["O", 0.7606, 0.5742, 0.7393], ["Si", 0.8092, 0.9144, 0.2643], ["O", 0.3426, 0.1656, 0.8454], ["Er", 0.9986, 0.7685, 0.3411], ["N", 0.1831, 0.2124, 0.6575], ["O", 0.1261, 0.2025, 0.9023], ["Er", 0.7663, 0.1831, 0.6744], ["N", 0.556, 0.1709, 0.97], ["O", 0.8948, 0.0162, 0.6862], ["O", 0.7684, 0.1249, 0.0484], ["Si", 0.6544, 0.5478, 0.2597], ["Er", 0.8696, 0.6551, 0.8854], ["Er", 0.4946, 0.2955, 0.8381], ["Er", 0.9946, 0.1732, 0.3022], ["O", 0.2532, 0.2712, 0.0846], ["O", 0.5718, 0.6911, 0.8018], ["O", 0.4898, 0.1389, 0.472], ["Si", 0.103, 0.7496, 0.5967], ["N", 0.9559, 0.3809, 0.3581], ["Er", 0.1276, 0.4774, 0.396], ["Si", 0.6426, 0.4901, 0.0036], ["O", 0.1621, 0.0161, 0.7772], ["O", 0.9357, 0.9623, 0.9277], ["O", 0.8775, 0.8388, 0.169], ["O", 0.5503, 0.9268, 0.4045], ["O", 0.8144, 0.831, 0.3877], ["O", 0.9465, 0.1833, 0.5034], ["O", 0.5922, 0.265, 0.6864], ["O", 0.2174, 0.0403, 0.0637], ["Si", 0.0567, 0.5823, 0.1152], ["Er", 0.9159, 0.3165, 0.9768], ["O", 0.4294, 0.7364, 0.5989], ["O", 0.3687, 0.6117, 0.42], ["O", 0.8712, 0.2767, 0.798], ["O", 0.9907, 0.6874, 0.0402], ["O", 0.1791, 0.3101, 0.3104], ["Si", 0.9271, 0.3282, 0.4971], ["O", 0.5814, 0.6738, 0.222], ["Er", 0.4111, 0.025, 0.9848], ["Si", 0.5409, 0.0108, 0.524], ["O", 0.8569, 0.0419, 0.2936], ["O", 0.0575, 0.6087, 0.2566], ["Si", 0.1583, 0.1707, 0.0424], ["O", 0.7356, 0.0475, 0.8336], ["O", 0.8364, 0.3013, 0.1842], ["O", 0.6701, 0.7292, 0.5872], ["Si", 0.2914, 0.309, 0.2176], ["Si", 0.2748, 0.7193, 0.391], ["O", 0.672, 0.0164, 0.5763], ["N", 0.0403, 0.4015, 0.5715], ["Er", 0.0654, 0.0482, 0.5845], ["N", 0.1496, 0.6743, 0.4742], ["Si", 0.5085, 0.1968, 0.3357], ["O", 0.0363, 0.1849, 0.1101], ["O", 0.5993, 0.9471, 0.9872], ["O", 0.2168, 0.4481, 0.7368], ["O", 0.7147, 0.6183, 0.9979], ["O", 0.463, 0.696, 0.0035], ["Er", 0.2765, 0.2086, 0.4594], ["Er", 0.9016, 0.4461, 0.7115], ["Si", 0.1693, 0.3615, 0.6357], ["Er", 0.0437, 0.8758, 0.0518], ["O", 0.815, 0.8259, 0.7823], ["Er", 0.3525, 0.5621, 0.6227], ["O", 0.345, 0.6177, 0.8114], ["Si", 0.6687, 0.0743, 0.9609], ["O", 0.0943, 0.8889, 0.2375], ["O", 0.9832, 0.4552, 0.1246], ["O", 0.269, 0.3977, 0.528], ["Si", 0.2236, 0.8827, 0.8046], ["Er", 0.8024, 0.8677, 0.5797], ["O", 0.2712, 0.7278, 0.2473], ["N", 0.7981, 0.3503, 0.562], ["Si", 0.3483, 0.8504, 0.576], ["N", 0.5182, 0.4825, 0.9198], ["O", 0.544, 0.5315, 0.6366]]}, "run_times": ["r²SCAN and HSE06 on the channel in our DFT code, 2 runs (3 to 12 atoms): 8 to 30 s each on 16 vCPUs (AMD EPYC, Intel Xeon).", "melt, quench and vibrations of the glass with PET-MAD, 6 runs (109 atoms): 1,514 to 2,383 s each on 4 vCPUs (AMD EPYC).", "r²SCAN relaxation of the glass in our DFT code, 6 runs (109 atoms): 130 to 353 s each on 16 vCPUs (AMD EPYC).", "levels of the glass in our DFT code, once with HSE06 and twice with dielectric-dependent PBE0, 6 runs (109 atoms): 195 to 494 s each on 16 vCPUs (AMD EPYC).", "melt and quench of the film with PET-MAD, 16 runs (131 atoms): 1,074 to 2,327 s each on 4 vCPUs (AMD EPYC, Intel Xeon).", "relaxation of the sheet on the film with PET-MAD and D3, 16 runs (167 atoms): 267 to 628 s each on 4 vCPUs (AMD EPYC, Intel Xeon).", "r²SCAN+rVV10 relaxation of the stack in our DFT code, 16 runs (167 atoms): 68 to 155 s each on 16 vCPUs (AMD EPYC, Intel Xeon)."]}